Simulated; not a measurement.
{"reaction": "SnH3(nPr) → SnH3 + nPr", "what": "Loss of nPr from trihydrido(propyl)tin as a radical, in the gas", "ligands": {"nPr": "propyl"}, "about": "Each species is calculated as one uncharged molecule in vacuum, in its lowest form found, whatever its form in a real solid, liquid or vapour. Molecules are chosen to fill series, and some have never been made.", "series": ["Loss of nPr from MH3(nPr) as a radical, in the gas", "Loss of X from SnH3X as a radical, in the gas", "Loss of nPr from Sn(nPr)Z3 as a radical, in the gas"], "method": {"program": "The DFT code, in Gaussian basis sets, with all electrons and scalar relativity (X2C).", "structures": "Shapes, conformers and spins were searched with the learned potential OrbMol-v2. The lowest few of each spin were then relaxed in PBE0-D3(BJ), which also gave the harmonic vibrations. That used x2c-TZVPPall on C and H, and the energies' basis on other atoms.", "energies": "Single points on those structures, each with a search for lower electronic states, in x2c-TZVPPall (quadruple zeta from K on) with added diffuse functions, and with no counterpoise correction. Open shells are unrestricted, and so is a singlet where that lowers it. Each species has the spin that is lowest in ωB97M-V, which is the main method. ωB97M(2) is a double hybrid.", "CCSD(T)": "On restricted Hartree–Fock orbitals, in x2c-TZVPPall, plus MP2's change on going to x2c-QZVPPall with added diffuse functions. Hf to Hg instead have cc-pwCVTZ-PP and cc-pwCVQZ-PP, with core potentials. The valence is correlated, with any shells just under it, and the rest is frozen. It isn't extrapolated to a complete basis.", "thermal_terms": "An ideal gas at 1 bar, of rigid rotors with PBE0-D3(BJ)'s unscaled harmonic vibrations. The entropy of modes under about 100 cm⁻¹ is damped by Grimme's formula. Only one conformer counts, so entropies and free energies of floppy molecules are rough. All the methods share these terms, and the spin–orbit shift.", "charges_and_bond_orders": "Intrinsic charges and spin populations come from the DFT code's own form of intrinsic atomic orbitals, and bond orders are Wiberg–Mayer indices in similar orbitals.", "spin_orbit_coupling": "Its shift is that of self-consistent two-component PBE0, in a triple-zeta basis with spin–orbit core potentials on heavy atoms. A light degenerate radical has its first-order lowering instead, and a free F, Cl or Br atom has its hydride's shift plus that lowering (an atom's from the DFT code's built-in PBE atom)."}, "check_against_measurements": "On 36 measured main-group bond enthalpies (nearly all to H, halogens or alkyls, and none of them to Ga or In), ωB97M-V is off by a mean of 10 kJ/mol (3.1%), and passes the marks that were set beforehand. Its changes between like molecules are 18% off, and 40 of the 40 clear ones have the right sign. The other methods' mean errors are PBE0-D3(BJ) 4.7% on 39, r²SCAN-D4 5.4% on 39, ωB97M(2) 3.3%, CCSD(T) 3.3% on 38. Cases that the two ωB97M functionals were probably fitted to don't count for those.", "check_of_the_search": "Of 139 random reactions that were searched again, with 2.5 times the effort and other random starts, 0 of 263 species and 2 of 32 saddles came out over 4 kJ/mol lower. The largest fall in a barrier was 41 kJ/mol (13%). The reaction enthalpies moved by a mean of 0.1 kJ/mol (0.04%). That leaves out 1 whose repeat hadn't ended.", "products_less_reactants": {"enthalpy_at_298_K_kJ_per_mol": {"ωB97M-V": 270.9, "PBE0-D3(BJ)": 261.9, "r²SCAN-D4": 244.0, "ωB97M(2)": 278.3, "CCSD(T)": 275.6}, "agreement": "The 5 values agree on its sign. They span 34 kJ/mol, or 13% of ωB97M-V's.", "its_parts_kJ_per_mol": {"ωB97M-V electronic energy": 286.5, "spin–orbit shift": -0.3, "PBE0-D3(BJ) zero-point energy": -19.8, "heating to 298 K": 4.5}, "PBE0-D3(BJ)_entropy_at_298_K_J_per_mol_K": 173, "ωB97M-V_Gibbs_energy_at_1_bar_kJ_per_mol": {"298 K": 219, "500 K": 183, "700 K": 148}, "D3(BJ)_dispersion's_part_of_PBE0's_value_kJ_per_mol": 8.4}, "the_broken_bond_in_PBE0-D3(BJ)": {"ligand": "nPr", "distances_Å": {"Sn–C": 2.149}, "bond_order": 0.91, "relaxed_force_constant_N_per_m": 210, "ligand's_intrinsic_charge_e": -0.24, "ligand's_Bader_charge_e": -0.34, "electronic_energy_to_part_the_unrelaxed_fragments_kJ_per_mol": 309, "their_relaxation_afterwards_kJ_per_mol": {"the rest": 0, "the ligand": -32}}, "ceilings_on_the_rate": {"method": "A rough ceiling, as no path was searched: the equilibrium constant, times the rate at which the two products would rejoin if every collision of hard spheres 5 Å across did so, and at most kT/h. A barrier to rejoining, a change of spin or the need to line up makes the real rate lower, perhaps by powers of ten. It's the forward rate alone, in the high-pressure limit, so a small molecule at a reactor's pressure can be far slower, and a surface far faster. The rates aren't checked against measurements, and an error of 10 kJ/mol changes one 8-fold at 300 °C. The methods share their entropies, whose error can be tenfold too, and isn't in the spread.", "200 °C": {"log10_of_the_rate_per_s": {"ωB97M-V": -11.0, "PBE0-D3(BJ)": -10.0, "r²SCAN-D4": -8.0, "ωB97M(2)": -11.8, "CCSD(T)": -11.5}, "spread_across_methods_in_powers_of_ten": 3.8, "in_ωB97M-V": {"set_by": "the products' parting", "ΔH_kJ_per_mol": 271, "log10_of_the_prefactor_of_exp(−ΔH/RT)_per_s": 18.9}}, "300 °C": {"log10_of_the_rate_per_s": {"ωB97M-V": -5.7, "PBE0-D3(BJ)": -4.9, "r²SCAN-D4": -3.3, "ωB97M(2)": -6.4, "CCSD(T)": -6.2}, "spread_across_methods_in_powers_of_ten": 3.1, "in_ωB97M-V": {"set_by": "the products' parting", "ΔH_kJ_per_mol": 270, "log10_of_the_prefactor_of_exp(−ΔH/RT)_per_s": 18.9}}, "400 °C": {"log10_of_the_rate_per_s": {"ωB97M-V": -2.1, "PBE0-D3(BJ)": -1.4, "r²SCAN-D4": 0.0, "ωB97M(2)": -2.7, "CCSD(T)": -2.5}, "spread_across_methods_in_powers_of_ten": 2.7, "in_ωB97M-V": {"set_by": "the products' parting", "ΔH_kJ_per_mol": 269, "log10_of_the_prefactor_of_exp(−ΔH/RT)_per_s": 18.8}}}, "species": [{"species": "SnH3(nPr)", "name": "trihydrido(propyl)tin", "formula": "C3H10Sn", "spin": "singlet", "starts_relaxed": {"by the learned potential": 24, "by DFT, until clearly higher": 3}, "in_PBE0-D3(BJ)": {"bonds_to_the_centre": [{"ligand": "H", "count": 3, "distances_Å": {"Sn–H": 1.712}, "bond_order": 0.95, "relaxed_force_constant_N_per_m": 216, "ligand's_intrinsic_charge_e": -0.14}, {"ligand": "nPr", "count": 1, "distances_Å": {"Sn–C": 2.149}, "bond_order": 0.91, "relaxed_force_constant_N_per_m": 210, "ligand's_intrinsic_charge_e": -0.24}], "angles_degrees": {"C–Sn–H": [110, 111], "H–Sn–H": [109]}, "centre's_charge_e": {"intrinsic": 0.68, "Bader": 1.42}, "dipole_moment_D": 0.97, "highest_filled_level_eV": -7.81, "orbital_gap_eV": 7.56, "zero_point_energy_kJ_per_mol": 297.6, "entropy_at_298_K_J_per_mol_K": 354, "strongest_harmonic_infrared_bands_[cm⁻¹,km/mol]": [[687, 260], [726, 80], [1924, 494], [3038, 42], [3116, 82]], "atoms_Å": "Sn 0.000 0.000 0.000; H -1.416 -0.924 0.269; H 0.990 -0.079 1.396; H 0.861 -0.672 -1.320; C 0.374 4.371 -0.956; C 0.738 2.923 -0.666; C -0.485 2.050 -0.423; H -0.260 4.445 -1.843; H -0.177 4.810 -0.120; H 1.263 4.982 -1.128; H 1.400 2.885 0.205; H 1.320 2.522 -1.502; H -1.070 2.430 0.419; H -1.146 2.060 -1.295"}}, {"species": "SnH3", "name": "tin trihydride", "formula": "H3Sn", "spin": "doublet", "⟨S²⟩_in_ωB97M-V": 0.751, "starts_relaxed": {"by the learned potential": 16, "by DFT, until clearly higher": 3}, "in_PBE0-D3(BJ)": {"bonds_to_the_centre": [{"ligand": "H", "count": 3, "distances_Å": {"Sn–H": 1.716}, "bond_order": 0.96, "relaxed_force_constant_N_per_m": 209, "ligand's_intrinsic_charge_e": -0.13}], "angles_degrees": {"H–Sn–H": [110]}, "centre's_charge_e": {"intrinsic": 0.38, "Bader": 1.01}, "centre's_intrinsic_spin_population": 0.93, "dipole_moment_D": 0.27, "highest_filled_level_eV": -6.13, "orbital_gap_eV": 3.09, "zero_point_energy_kJ_per_mol": 46.1, "entropy_at_298_K_J_per_mol_K": 240, "strongest_harmonic_infrared_bands_[cm⁻¹,km/mol]": [[632, 93], [697, 132], [1870, 29], [1907, 440]], "atoms_Å": "Sn 0.000 0.000 0.000; H 1.246 -0.914 -0.747; H 0.474 1.646 0.113; H -0.314 -0.622 1.568"}}, {"species": "nPr", "name": "propyl radical", "formula": "C3H7", "smiles": "[CH2]CC", "spin": "doublet", "⟨S²⟩_in_ωB97M-V": 0.753}], "run_times": ["search over shapes, conformers and spins, with the learned potential OrbMol-v2, 3 runs (4 to 14 atoms): 18 to 62 s each on 4 vCPUs (AMD EPYC).", "PBE0-D3(BJ) relaxations and vibrations, in the DFT code, 3 runs (4 to 14 atoms): 15 to 102 s each on 4 vCPUs (AMD EPYC).", "single points in four functionals, with PBE0's charges and bond orders, in the DFT code, 3 runs (4 to 14 atoms): 15 to 73 s each on 4 vCPUs (AMD EPYC).", "PBE0 single points without and with spin–orbit coupling, in the DFT code, 3 runs (4 to 14 atoms): 5 to 13 s each on 4 vCPUs (AMD EPYC).", "CCSD(T) in a triple-zeta basis, and MP2 in a quadruple-zeta one, in the DFT code (14 atoms): 45 s on 16 vCPUs (AMD EPYC).", "CCSD(T) in a triple-zeta basis, and MP2 in a quadruple-zeta one, in the DFT code (4 atoms): 10 s on 4 vCPUs (AMD EPYC).", "CCSD(T) in a triple-zeta basis, and MP2 in a quadruple-zeta one, in the DFT code (10 atoms): 22 s on 8 vCPUs (AMD EPYC).", "PBE0-D3(BJ) single points of the two unrelaxed fragments, in the DFT code (4 atoms): 3 s on 4 vCPUs (AMD EPYC)."]}